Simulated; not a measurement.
{"formula": "La2Pd4SnSb3", "space_group": "P-4m2", "property": "orbital make-up of the electronic states", "method": {"name": "r²SCAN, with Löwdin's projections of the states", "program": "our DFT code", "known_error": "In our tests on 61 crystals, our DFT code and VASP agreed within 0.05 eV on a centre and 1 point on a share nine times in ten, but another choice of orbitals often changes a share by 10 to 60% of itself, and typically moves a centre by 0.1 eV, or by 0.3 for an early metal's d and 0.7 for a metal's p."}, "notes": ["Our DFT code projects the states on free atoms' orbitals, made orthogonal by Löwdin's method, and our own script averages over energy, so counts and shares are approximate.", "A shell's centre is the mean energy of the middle 80% of its filled states, over all its element's atoms, and its marks are the means around their 10% and 90% points. Its count includes its share of the bonds, so a formally empty shell has one too.", "Energies are from the Fermi level, and states are counted down to −12 eV, or −17 for La 5d, Sn 5s, Sn 5p, Sb 5s and Sb 5p. A shell may have gaps between its marks, so its centre is a mean and needn't be a level. Weight in a distant band can pull a mark far out, and the centre too.", "Densities of states are of both spins, and are converged to about 5%, except beside narrow peaks and in dips. Those at the Fermi level are averaged over about 0.1 eV, so beside a steep edge they take in its tail.", "The rest of the states lies in shells that aren't named, such as most elements' outer s, or in no orbital, as between the atoms. Most metals' empty p shells aren't projected on, so their neighbours' counts and shares take in part of that weight.", "The d shell of La is wide enough to take in part of the neighbours' states, so its weight in the filled states and at the Fermi level can be too high.", "The f shell of La is empty in the free atom, so its count is mixed in from other states, and its weight in the filled states and at the Fermi level depends much on the projection.", "These states are calculated without spin–orbit coupling, which would split Sb 5p and Sn 5p."], "values": {"filled_shells": {"La 5d": {"electrons_per_atom": 2.1, "centre_eV": -2.37, "lower_mark_eV": null, "upper_mark_eV": -0.4}, "La 4f": {"electrons_per_atom": 0.2, "centre_eV": -1.67, "lower_mark_eV": -4.7, "upper_mark_eV": -0.2}, "Pd 4d": {"electrons_per_atom": 9.3, "centre_eV": -3.46, "lower_mark_eV": -4.9, "upper_mark_eV": -1.8}, "Sn 5s": {"electrons_per_atom": 1.5, "centre_eV": -7.44, "lower_mark_eV": -9.8, "upper_mark_eV": -1.6}, "Sn 5p": {"electrons_per_atom": 2.6, "centre_eV": -3.28, "lower_mark_eV": null, "upper_mark_eV": -0.7}, "Sb 5s": {"electrons_per_atom": 1.5, "centre_eV": -9.99, "lower_mark_eV": -11.0, "upper_mark_eV": -4.5}, "Sb 5p": {"electrons_per_atom": 3.5, "centre_eV": -3.5, "lower_mark_eV": -5.5, "upper_mark_eV": -0.7}}, "states_at_the_fermi_level_per_eV_per_atom": 0.45, "mean_states_per_eV_per_atom_in_ranges_from_the_fermi_level": {"−1.5 to 0 eV": 0.59, "−0.3 to 0 eV": 0.45, "0 to 0.3 eV": 0.4, "0 to 1.5 eV": 0.38}, "shares_at_the_fermi_level_percent": {"Sb 5p": 28, "La 5d": 25, "Pd 4d": 24, "Sn 5p": 7, "La 4f": 5, "Sb 5s": 3, "Sn 5s": 2, "the rest": 6}, "states_at_the_fermi_level_per_eV_per_atom_of_its_element": {"La 5d": 0.56, "La 4f": 0.11, "Pd 4d": 0.27, "Sn 5s": 0.11, "Sn 5p": 0.33, "Sb 5s": 0.044, "Sb 5p": 0.41}}, "structure": {"cell": {"a": 4.6, "c": 10.788}, "sites": [["La", "2g", 0, 0.5, 0.2396], ["Pd", "1a", 0, 0, 0], ["Pd", "1b", 0.5, 0.5, 0], ["Pd", "2g", 0, 0.5, 0.6294], ["Sn", "1c", 0.5, 0.5, 0.5], ["Sb", "1d", 0, 0, 0.5], ["Sb", "2g", 0, 0.5, 0.8707]], "relaxed_in": "r²SCAN", "starting_structure": "a calculated one from the Alexandria database"}, "ground_state": {"method": "r²SCAN", "program": "our DFT code", "energy_above_hull_meV_per_atom": 6, "magnetic_order": "none"}, "notes_on_the_results": {"notes": ["Part of La 5d lies far down, among the s bands, which pull its lower mark down to −7.2 eV, so that isn't given as a value.", "Part of Sn 5p lies far down, among the s bands, which pull its lower mark down to −7.1 eV, so that isn't given as a value.", "Within 1.5 eV of the Fermi level the density of states, per eV and atom and averaged over about 0.1 eV, is highest (0.87) at the upper end of that range. Within 1.5 eV of the Fermi level it is lowest (0.21) at +0.75 eV."]}, "run_times": {"this_property": ["Our DFT code, r²SCAN single point with density of states (10 atoms, 256 k-points, 1,176-point k-mesh for the density of states): 45 s on 16 vCPUs (AMD EPYC)."]}}